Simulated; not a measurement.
{"formula": "Nb3Ga2", "space_group": "P4/mbm", "property": "surface energy and work function", "of": {"face": "(2 1 1)", "terminations": ["Nb, with Nb at 0.75 Å and 2 Ga at 0.87 Å beneath it as cut", "Nb, with 2 Ga at 0.12 Å beneath it as cut"]}, "method": {"name": "r²SCAN on a slab", "program": "dft", "known_error": "In our r²SCAN tests, work functions were 0.2 eV too low on average and up to 0.7 (37 faces of 16 crystals), and five elements' mean surface energies within 21% of measurement; compounds' are untested."}, "notes": ["The surface stress is rough: in our test on one face of a metal, it went from 0.8 to 1.9 N/m with the mesh and the thickness.", "The cut breaks 22.2 Nb–Ga (2.62 to 2.74 Å), 18.0 Nb–Nb (3.09 to 3.51 Å) and 1.4 Ga–Ga (2.45 Å) bonds per nm², for the two new faces together.", "The slab's two sides differ, so its energy and stress are their means, and any pair of numbers is in the order of the terminations.", "The slab is bare and stoichiometric. A learned potential (PET-OMat) chose its cut and starting positions, from which r²SCAN relaxed it, with its middle held. A reconstruction may have been missed, and no other thickness was tried."], "values": {"mean_surface_energy_J_per_m2": 2.29, "work_function_eV": [4.26, 4.41], "mean_tensile_surface_stress_averaged_over_directions_N_per_m": 2.3, "outer_atoms_move_out_from_slab_middle_A": [{"Nb": -0.5}, {"Nb": -0.31}]}, "structure": {"cell": {"a": 6.904, "c": 3.511}, "sites": [["Nb", "2a", 0, 0, 0], ["Nb", "4h", 0.1758, 0.6758, 0.5], ["Ga", "4g", 0.3746, 0.8746, 0]], "relaxed_in": "r²SCAN", "starting_structure": "a measured one from the Crystallography Open Database", "slab": {"atoms": 50, "thickness_A": 11.6, "surface_cell": {"a": 7.75, "b": 9.85, "gamma": 108.9}}}, "ground_state": {"method": "r²SCAN", "program": "dft", "energy_above_hull_meV_per_atom": 0, "magnetic_order": "none"}, "notes_on_the_results": {"notes": ["Relaxing forms new Nb–Nb bonds of 2.69 Å in place of severed ones.", "Another cut of this face gives 2.27 J/m²."]}, "run_times": {"this_property": ["The learned potential PET-OMat, first guess at the structure, which DFT may not use (10 atoms): 9 s on 4 vCPUs (AMD EPYC).", "The learned potential PET-OMat, screening and relaxations of candidate slabs, 3 runs (at most 112 atoms): from 26 s (1 face) to 3.9 min (11 faces) on 16 vCPUs, summing to 5.3 min.", "r²SCAN relaxation in a fixed cell, 6 runs (cell with vacuum): from 41 s (40 atoms, 33 k-points, 6 steps) to 5.4 min (100 atoms, 12 k-points, 7 steps) on 16 vCPUs (AMD EPYC), summing to 11 min.", "r²SCAN single point, 11 runs: from 18 s (10 atoms, 1,280 k-points) to 3.2 min (100 atoms, 24 k-points, cell with vacuum) on 16 vCPUs (AMD EPYC), summing to 12 min.", "Together these used 7.5 vCPU-hours.", "These runs were for 6 cuts of its faces together."]}}